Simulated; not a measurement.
{"formula": "Bi2IrO6", "space_group": "P4_2/mnm", "property": "magnetic ground state among collinear orders", "method": {"name": "r²SCAN", "program": "The DFT code, and the DFT code for spin–orbit coupling, in r²SCAN's locally collinear form", "known_error": "On oxides and halides that come out as metals without a U in our tests, it told rightly whether a magnet has a net moment or is an antiferromagnet in 25 of 44, and gave moments to 32 of 38 that have no magnetic order. Its competing phases and elements may have used one too. Put on one zero, their energies agreed within 0.13 meV per atom in nine of ten, but about one magnetic run in fifty ended in another state."}, "notes": ["The moments are spins alone, and a site's is that within a sphere whose radius is about 0.4 of its atom's shortest bond. That holds only a third to three quarters of a 4d or 5d ion's spin.", "A label such as O1 counts that element's sites, in the structure's order.", "The values with spin–orbit coupling rest on a further run, with no atom moved and the spins started along c. All the others leave it out.", "Without a U, r²SCAN can turn an insulating oxide or halide with moments into a metal.", "The magnetic orders were compared without spin–orbit coupling, which is strong on Ir, and can change which is lowest.", "r²SCAN can give a metal moments that are too large, or that the real one lacks, and can choose the wrong order."], "caution": "Some of these results are doubtful; see the notes after them.", "structure": {"cell": {"a": 5.003, "c": 10.126}, "sites": [["Bi", "4e", 0, 0, 0.3322], ["Ir", "2a", 0, 0, 0], ["O", "4f", 0.2708, 0.2708, 0], ["O", "8j", 0.3192, 0.3192, 0.3508]], "relaxed_in": "r²SCAN", "starting_structure": "a calculated one from the Open Quantum Materials Database"}, "values": {"magnetic_order": "antiferromagnetic", "kind_of_order_is_decided_in_this_method": true, "net_moment_μB_per_formula_unit": 0.0, "site_moments_μB": {"Ir": [0.6, -0.6], "O1": [0.17, -0.17], "O2": [0.04, -0.04]}, "with_spin_orbit": {"sizes_of_spin_moments_μB": {"Ir": 0.52, "O": {"from": 0.03, "to": 0.15}}}, "without_it_on_the_same_k_points": {"sizes_of_spin_moments_μB": {"Ir": 0.61, "O": {"from": 0.03, "to": 0.17}}}, "list_of_orders": [{"order": "the ground state's order (spins opposed in half of the Ir–Ir pairs at 5.00 Å and half at 6.18 Å)", "energy_meV_per_magnetic_atom": -17.3}, {"order": "spins opposed in none of the Ir–Ir pairs at 5.00 Å and all at 6.18 Å", "energy_meV_per_magnetic_atom": -6.9}, {"order": "spins opposed in all of the Ir–Ir pairs at 5.00 Å and half at 6.18 Å", "energy_meV_per_magnetic_atom": -5.4}, {"order": "spins opposed in none of the Ir–Ir pairs at 5.00 Å and half at 6.18 Å", "energy_meV_per_magnetic_atom": -1.8}, {"order": "parallel spins", "energy_meV_per_magnetic_atom": 0}]}, "ground_state": {"method": "r²SCAN", "program": "The DFT code, and the DFT code for spin–orbit coupling, in r²SCAN's locally collinear form", "energy_above_hull_meV_per_atom": 57}, "notes_on_the_results": {"notes": ["By their coarse meshes of k-points, the list's energies can be several meV off.", "Another structure of this formula, one built by analogy with a form of Bi₂OsO₆, in space group Pc, lies 41 meV per atom below the crystal.", "Spins are opposed in half of the Ir–Ir pairs at 5.00 Å and in half at 6.18 Å. The spins form (100) layers 2.5 Å apart, two up and two down.", "This is the lowest state found from six collinear starts. The list's distances and energies, per Ir, are from rougher runs with fewer k-points, on the structure relaxed from parallel spins. With the full k-points, and relaxed only where that promised a gain, this state lies 19.7 meV per Ir below parallel spins. Relaxing this order promised next to no gain, so its structure is the one to which the parallel start relaxed. The list leaves out the state without moments, which lies at +185.", "With spin–orbit coupling, Ir's spin density can point many ways within each atom, and r²SCAN has no unique form for that. The run with it takes the locally collinear form, which follows the spin's direction at each point. The gap and Ir's spin can depend strongly on that choice, and on the code. The projected form, which is the DFT code's default and takes only the spin along one axis, tends to give narrower gaps, and the multicollinear form wider ones. None is known to be the most accurate.", "The integral of the spin density's size, whatever its direction, is 1.34 μB per formula unit with the coupling and 1.55 without it."]}}